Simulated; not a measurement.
{"formula": "Tl2CaOsO6", "space_group": "C2/m", "property": "refractive index and optical absorption", "method": {"name": "r²SCAN by independent particles, moved to HSE06's gap, without excitons, local fields, phonons or spin–orbit coupling", "program": "dft", "known_error": "In our tests on 54 crystals with direct gaps over 1.2 eV, it missed the refractive index measured below the gap by 3% on average, while Abbe numbers were about a quarter too high, and absorption near the edge was often only half the measured."}, "notes": ["If p, d or f levels of Tl and Os form a band edge, spin–orbit coupling mixes them, which can brighten a weak or forbidden transition, though not one that parity forbids.", "The onsets share the error of HSE06's gap. In our tests on 13 compounds of Ru, Rh or Os without moments, to which it gave under 2.3 eV, HSE06's gap was always wider than the measured one, by 0.35 eV on average."], "caution": "Some of these results are doubtful; see the notes after them.", "structure": {"cell": {"a": 10.207, "b": 5.888, "c": 5.919, "beta": 125.35}, "sites": [["Tl", "4i", 0.25, 0, 0.7488], ["Ca", "2a", 0, 0, 0], ["Os", "2d", 0, 0.5, 0.5], ["O", "4i", 0.2784, 0, 0.2471], ["O", "8j", 0.0161, 0.2772, 0.2955]], "relaxed_in": "r²SCAN", "starting_structure": "a guess, made by putting other elements into another crystal's structure, and relaxing or resizing it with learned potentials"}, "values": {"refractive_index_at_long_wavelengths": 3.01, "electronic_permittivity": 9.06, "refractive_index_at_589_nm": 4.7, "refractive_index_at_589_nm_by_polarisation": {"at 21° from a": 4.64, "along b": 4.68, "at 15° from c": 4.77}, "birefringence_at_long_wavelengths": 0.047, "birefringence_at_589_nm": 0.138, "abbe_number": null, "onset_of_direct_absorption_at_1_per_μm_eV": 1.87, "onset_above_band_gap_eV": 1.48, "onset_of_direct_absorption_at_10_per_μm_eV": 2.0, "direct_absorption_at_589_nm_per_μm": 26, "efficiency_of_an_ideal_solar_cell_0.5_μm_thick_by_direct_absorption_percent": 2.1}, "ground_state": {"method": "r²SCAN", "program": "dft", "energy_above_hull_meV_per_atom": 0, "magnetic_order": "none"}, "notes_on_the_results": {"notes": ["Every transition is moved up by 0.65 eV, which makes the least direct gap 1.66 eV, as in HSE06. The band gap in HSE06 is 0.40 eV, and without phonons nothing is absorbed between the two.", "The transition across r²SCAN's least direct gap, at Γ, is forbidden or nearly so: its Kane energy 2|p|²/m is under 0.01 eV. The first transition at that point whose mean Kane energy is 1 eV or more lies 0.77 eV higher.", "The polarisations' onsets lie close together: their spread, from where one reaches 1 per μm to where all do, is 0.04 eV.", "Up to 9 eV, the mean ε₂, smoothed by 0.1 eV, has peaks of 16 at 2.3 eV and 4.1 at 6.4 eV.", "Light of 589 nm lies above the direct gap, so the index there is the real part of a complex one, which we haven't tested and which can change fast with the wavelength. The mean index doesn't rise from 656 nm to 486, where it is 4.21 and 3.00, so it has no Abbe number.", "Sunlight (AM1.5G) offers 67.0 mA/cm² above the band gap of 0.40 eV, of which a film 500 nm thick on a mirror, with no reflection at its front, absorbs 18.7 by direct transitions. With only the radiative loss of a perfect absorber with that gap, a film's efficiency would be 2.1%. With so indirect a gap a real film also absorbs with a phonon's help, as silicon does, and could be far more efficient.", "Spin–orbit coupling, which is left out, narrows the least direct gap by 0.09 eV, and may move the onsets by as much. A solar cell's efficiency could be far from this one.", "The remaining notes are on the crystal's structure and ground state.", "In r²SCAN, a gap as narrow as this crystal's is often half the real one, or less."]}, "run_times": {"this_property": ["HSE06 single point with band energies (10 atoms, 5×5×5 k-mesh, bands at 5 k-points): 26 s on 16 vCPUs (Intel Xeon).", "HSE06 single point (10 atoms, 5×5×5 k-mesh): 17 s on 16 vCPUs (AMD EPYC).", "r²SCAN single point with independent-particle optics (10 atoms, 432 k-points, 86 bands, k·p interpolation between the k-points): 20 s on 16 vCPUs (Intel Xeon).", "r²SCAN single point with independent-particle optics (10 atoms, 432 k-points, 1 k-point for the optics, 24 empty bands): 10 s on 16 vCPUs (Intel Xeon).", "Together these used 19 vCPU-minutes."]}}